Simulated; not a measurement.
{"material": "amorphous Sn₅₆Zn₄₄ oxide", "family": "amorphous oxide semiconductors", "design": {"base": "Zn", "second": "Sn", "second_percent": 56, "third": null, "third_percent": 0, "fourth": null, "fourth_percent": 0}, "nominal_atomic_percent": {"O": 60.94, "Sn": 21.88, "Zn": 17.19}, "method": "The learned potential PET-MAD-S 1.6 cooled 6 melts of about 100 atoms (starting temperature 3200 to 3600 K) at 70 to 80 K/ps, with its pressure corrected to DFT's, to 45% of their starting temperature, and then to 300 K in a few ps. r²SCAN+rVV10 then relaxed each glass's atoms and volume at 0 K. Springs kept the hot anions from pairing. So fast a quench leaves more disorder than a real glass has, and the composition may really crystallise or unmix. VASP then calculated the cells in r²SCAN+rVV10 at one k-point, without spin. A cell counts as relaxed if no force is over 0.15 eV/Å. A learned potential proposes how the ions follow a strain or a field, and directions in which it slides are pinned. That can leave one cell's modulus a fifth too high. The moduli are Voigt's averages, an upper bound. Neighbours are counted within 1.32 times the cation's usual distance to its three nearest anions, and their means are over the cations. The mean bond length averages each kind of bond's median. The formation energy is from the elements' crystals and molecules, whose runs had their own cutoff and k-meshes, with no correction. The electrons' responses are plain r²SCAN's. ε∞ is from our DFT code, by perturbation theory on a 3×3×3 mesh, with the cells as VASP had relaxed them. The ions' part of κ is VASP's, with Born charges from a finite field at one k-point. The spectrum is VASP's, of independent electrons on a 3×3×3 mesh, with the empty bands raised by HSE06's shift. Tauc's line is fitted where α is 30,000 to 200,000 per cm, and no gap is given where it ends well below the cells' lowest transitions. The index is at 633 nm, from our DFT code's ε∞, with that spectrum's dispersion.", "check_against_measurements": {"summary": "Against measurements on dense films and bulk glasses of oxides and oxynitrides, this method's mean error, and its root-mean-square error in a change, were: density 1% low and 5% (45 cases); Young's modulus 18% low and 21% (29 cases); index 1% high and 3% (34 cases); dielectric constant κ 3% low and 37% (76 cases); Tauc gap 13% low and 23% (31 cases, and 1 with no value). Over amorphous materials of all sorts, they were 1% high and 2% for 50 bond lengths, and 1% high and 13% for 53 coordination numbers. No formation energy or thermal conductivity was compared. Those cases had ε∞ from VASP's finite field at one k-point, so the index and κ with our DFT code's ε∞ haven't been compared with measurements.", "properties": {"density": {"bar": "met", "least_change_taken_as_resolved": "12%"}, "Young's modulus": {"bar": "missed, with an error in a change of 21% (23% among films), against a bar of 11% and 64% for predicting no change", "least_change_taken_as_resolved": "26%"}, "refractive index": {"bar": "missed, with an error in a change of 4.1% among films, against a bar of 3.5% and 19% for predicting no change", "least_change_taken_as_resolved": "7%"}, "dielectric constant κ": {"bar": "missed, with an error in a change of 37% (45% among films), against a bar of 15% and 90% for predicting no change", "least_change_taken_as_resolved": "57%"}, "mean bond length": {"bar": "missed, with an error in a change of 2.7% among films, against a bar of 2% and 22% for predicting no change", "least_change_taken_as_resolved": "4%"}, "mean coordination number": {"bar": "missed, with an error in a change of 13% (15% among films), against a bar of 10% and 69% for predicting no change", "least_change_taken_as_resolved": "17%"}}}, "density_g_per_cm3": {"mean": 6.342, "standard_error": 0.018, "cells": 6}, "youngs_modulus_gpa": {"mean": 124.456, "standard_error": 2.329, "cells": 6}, "refractive_index": {"mean": 2.142, "standard_error": 0.007, "cells": 4}, "static_dielectric_constant": {"mean": 14.884, "standard_error": 0.386, "cells": 4}, "mean_coordination": {"mean": 5.255, "standard_error": 0.017, "cells": 6}, "mean_bond_length_angstrom": {"mean": 2.047, "standard_error": 0.003, "cells": 6}, "formation_energy_ev_per_atom": {"mean": -1.699, "standard_error": 0.004, "cells": 6}, "reuss_lower_bound_on_youngs_modulus_gpa": 115.047, "neighbours": {"O": {"Sn": {"number": 2.104, "median_distance_angstrom": 2.071}, "Zn": {"number": 1.262, "median_distance_angstrom": 2.006}}, "Sn": {"O": {"number": 5.848, "median_distance_angstrom": 2.071}}, "Zn": {"O": {"number": 4.495, "median_distance_angstrom": 2.006}}}, "notes_on_the_results": {"remarks": ["HSE06's highest filled and lowest empty levels at Γ, which may be a defect's, lie 2.45, 1.80, 2.11, 2.28 eV apart in the cells. It puts the six levels on each side of the gap 1.19 eV further apart, on average, than r²SCAN does.", "No Tauc gap is given, since the fitted line ends below the cells' lowest transitions.", "The cells' own indices are 2.124, 2.137, 2.157, 2.152, and those cells' mean density is 6.355 g/cm³."]}, "run_times": ["melt and quench on the learned potential PET-MAD-S 1.6 (102 atoms): 6,243 s on 4 vCPUs (Intel Xeon).", "r²SCAN response to a field in our DFT code, 4 runs (100 to 102 atoms): 28 to 35 s each on one H100."]}